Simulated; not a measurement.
{"formula": "Ca3MgO4", "space_group": "Cmmm", "property": "point defect", "of": {"defect": "interstitial Ca"}, "method": {"name": "HSE06 supercell at one k-point, with the atoms held where r²SCAN left them after a search in PBEsol, and corrected for its size", "program": "VASP 6.6.1, with our DFT code for the band gap and the permittivities, and pydefect 0.10.1 for the correction"}, "notes": ["Charges from +2 to 0 were calculated, in a supercell of 72 atoms whose images lie 9.9 Å apart. There, at one mean-value k-point, away from Γ, VASP relaxed eight defect structures with PBEsol, and then, with r²SCAN, the best at each charge that the defect held. A relaxation stops, often at its first step in the second functional, once it is predicted to gain under 4 meV more in the first or 8 meV in the second, and that gain is counted. One that runs out of steps may have up to 50 meV left. The size correction (after Kumagai and Oba) uses a static permittivity of 16.3 to 19.0 by axis.", "Only its likeliest places were calculated, so a lower one may have been missed. Only the nearest neighbours are listed, so longer bonds may be left out.", "The remaining notes are on the crystal's structure and ground state.", "The gap in r²SCAN is typically 20 to 30% too narrow, by our tests."], "caution": "Some of these results are doubtful; see the notes after them.", "structure": {"cell": {"a": 6.602, "b": 9.329, "c": 3.302}, "sites": [["Ca", "2a", 0, 0, 0], ["Ca", "4f", 0.25, 0.25, 0.5], ["Mg", "2b", 0.5, 0, 0], ["O", "4h", 0.2641, 0, 0.5], ["O", "4i", 0, 0.2577, 0]], "relaxed_in": "r²SCAN", "starting_structure": "a calculated one from the Alexandria database"}, "values": {"host_band_gap_eV": 5.61, "stable_charges": [2, 1, 0], "further_charges_may_be_stable": true, "transition_levels": [{"charges": "+2/+1", "above_valence_band_eV": 4.79, "below_conduction_band_eV": 0.83}, {"charges": "+1/0", "above_valence_band_eV": 5.35, "below_conduction_band_eV": 0.27}]}, "ground_state": {"method": "r²SCAN", "program": "our DFT code", "energy_above_hull_meV_per_atom": 85, "magnetic_order": "none"}, "notes_on_the_results": {"notes": ["VASP then ran HSE06 on three of the defect's structures and on the perfect cell, with the atoms held. Those are the states that were stable in r²SCAN or might become so, and the hybrid hasn't tested any other charge. The valence-band top is the perfect cell's highest level, moved by r²SCAN's step from its k-point to the true top, and the gap of 5.6 eV is HSE06's by our DFT code.", "As the Fermi level rises through the gap, the defect's charge goes from +2 to +1, then 0. (+2/+1) lies 4.79 eV above the valence-band top and 0.83 eV below the conduction-band bottom. (+1/0) lies 5.35 eV above the valence-band top and 0.27 eV below the conduction-band bottom. No negative state was found to be stable in the gap.", "Counting from the valence-band top, the study from r²SCAN's energies, in the same gap, has (+2/+1) at 4.76 eV; (+1/0) at 5.38 eV.", "At a charge of +2, it has 5 O at 2.11 to 2.51 Å and 2 Mg at 2.43 Å, and 2 Mg atoms have moved 0.8 Å away from it. At a charge of +1, with one unpaired electron and 55% of the atoms' spin on one Ca and one Mg, it has 4 O at 2.10 to 2.36 Å, and one Mg atom has moved 1.1 Å away from it. At a charge of 0, it has 4 O at 2.09 to 2.40 Å, and one Mg atom has moved 1.0 Å away from it.", "No run was made at a negative charge, since the search stops where PBEsol shows no level of the defect's own for more electrons, so such a state isn't ruled out.", "HSE06 often makes so wide a gap too narrow, by a few tenths of an eV or, in the widest, by over 2 eV, so levels may lie further from one edge or both than is given, and one just inside the true gap may be missed."], "on_the_method": {"known_error": "This sort of defect wasn't checked systematically, but donors' levels deeper than 0.1 eV were 0.3 eV from measured ones on average, and anion vacancies' 0.5 eV."}}, "run_times": {"this_property": ["Our DFT code, r²SCAN single point (8 atoms, 96 k-points): 4 s on 4 vCPUs (AMD EPYC).", "Our DFT code, HSE06 single point with band energies (8 atoms, 54 k-points, bands at 1 k-point): 13 s on 16 vCPUs (AMD EPYC).", "Our DFT code, r²SCAN single point with band energies (8 atoms, 225 k-points, bands at 4 k-points): 6 s on 4 vCPUs (AMD EPYC).", "Our DFT code, r²SCAN DFPT Γ-point phonons, permittivity and Born charges with their ground state (8 atoms, 96 k-points, further k-points of its own for the field's response): 14 s on 16 vCPUs (AMD EPYC).", "pydefect, finite-size charge corrections, 10 runs: 2 to 3 s each on 4 vCPUs (AMD EPYC), summing to 24 s.", "Its runs, timed or not, include those on the perfect crystal, and the semilocal search for the defect's structures."]}}